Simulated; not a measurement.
{"material": "PtTe₂ on PtTeSe", "family": "stacked monolayers of transition-metal dichalcogenides", "design": {"first": "PtTeSe", "second": "PtTe2"}, "what": "The band offsets of one monolayer on another. The barrier for an electron is the second sheet's conduction edge less the first's, and for a hole the first's valence edge less the second's. Where a sheet's two faces are of different elements, the one named last faces the other sheet. A polar sheet's free structure may be given either way up. No sheet's stability was tested. Structures are Cartesian, in Å.", "method": "Each free sheet is relaxed in r²SCAN+rVV10 within its structure type, after a rough relaxation in PBEsol. Its band edges against the vacuum are HSE06's, with r²SCAN's shift by spin–orbit coupling. A slightly strained common cell, relaxed in r²SCAN+rVV10, adds the dipole that joining makes. It stands for a twisted or incommensurate stack, on which the spacing and binding depend. The sheets' mixing of states and screening of each other are left out, as are excitons, and an alloy is one ordered cell. All is in VASP, without spin polarisation.", "check_against_measurements": {"summary": "Five measured barriers for electrons, all between dichalcogenides of Mo, W or Pt, were missed by 0.07 eV on average, and the difference between two that share a sheet by 0.13 eV, against 0.29 for predicting no change. Three are differences of excitons' energies that neglect their binding, so are probably too small (Baranowski 2017, Catanzaro 2023, Zhao 2024), one is converted from a valence offset (Li 2021, with Goryca 2019's gaps), and the only one from tunnelling spectra was missed by 0.26 eV (Zhang 2025). No polar sheet, no sheet of Zr, Hf or Pd, and no gap or binding energy was checked.", "properties": {"barrier for electrons": {"bar": "missed, with only five measured junctions and four independent changes, where it asks for six of each (their error in a change was 0.13 eV, against 0.29 for predicting none)", "least_change_taken_as_resolved": "0.3 eV"}}, "failed": {"barrier for holes": "an error in a change of 1.12 eV, against a bar of 0.35 and 1.07 for predicting no change, mostly through three doubtful measurements among nine"}}, "caution": "Some of these results are doubtful; see the notes after them.", "first": {"name": "PtTeSe", "formula": "PtTeSe", "structure_type": "octahedra, like CdI₂", "edges_against_the_facing_vacuum_eV": {"r2SCAN": {"valence": -5.848, "conduction": -4.722}, "HSE06": {"valence": -5.997, "conduction": -4.565}, "HSE06_with_spin_orbit_shift": {"valence": -5.727, "conduction": -4.596}}, "edges_in_this_cell's_zone": ["Γ", "0.82 Å⁻¹ from Γ"], "gap_eV": 1.131, "least_direct_gap_eV": 1.656, "vacuum_rise_from_far_to_facing_side_eV": 0.883, "before_relaxing": {"symbols": ["Se", "Pt", "Te"], "cell": [[3.6608, 0.0, 0.0], [-1.8304, 3.170346, 0.0], [0.0, 0.0, 17.188142]], "positions": [[-0.0, 2.113564, 7.0], [0.0, 0.0, 8.444454], [1.8304, 1.056782, 10.188142]]}, "relaxed": {"symbols": ["Se", "Pt", "Te"], "cell": [[3.832608, 0.0, 0.0], [-1.916304, 3.319136, 0.0], [0.0, 0.0, 16.727501]], "positions": [[-0.0, 2.212757, 7.0], [-0.0, 0.0, 8.309944], [1.916304, 1.106379, 9.727501]]}}, "second": {"name": "PtTe2", "formula": "PtTe2", "structure_type": "octahedra, like CdI₂", "edges_against_the_facing_vacuum_eV": {"r2SCAN": {"valence": -4.886, "conduction": -4.085}, "HSE06": {"valence": -4.987, "conduction": -3.945}, "HSE06_with_spin_orbit_shift": {"valence": -4.587, "conduction": -3.94}}, "edges_in_this_cell's_zone": ["Γ", "0.79 Å⁻¹ from Γ"], "gap_eV": 0.646, "least_direct_gap_eV": 1.376, "vacuum_rise_from_far_to_facing_side_eV": 0.0, "before_relaxing": {"symbols": ["Te", "Pt", "Te"], "cell": [[3.9182, 0.0, 0.0], [-1.9591, 3.393261, 0.0], [0.0, 0.0, 17.092035]], "positions": [[0.0, 2.262174, 7.0], [0.0, 0.0, 8.546017], [1.9591, 1.131087, 10.092035]]}, "relaxed": {"symbols": ["Te", "Pt", "Te"], "cell": [[3.96068, 0.0, 0.0], [-1.98034, 3.43005, 0.0], [0.0, 0.0, 16.809308]], "positions": [[-0.0, 2.2867, 7.0], [-0.0, 0.0, 8.404654], [1.98034, 1.14335, 9.809308]]}}, "alignment": "type II or III, which this method doesn't settle. In the free sheets the conduction edge of PtTeSe is 0.01 eV below the valence edge of PtTe₂, and with the dipole it is 0.33 eV above", "barriers_from_first_into_second_eV": {"electron": 0.317, "hole": -0.803}, "stack": {"principal_strains": [[0.0168, 0.0168], [-0.016, -0.016]], "spacing_A": 3.421, "rigid_binding_meV_per_A2": 15.78, "rise_of_second_sheet_by_the_dipole_eV": -0.338, "before_relaxing": {"symbols": ["Se", "Pt", "Te", "Se", "Pt", "Te", "Se", "Pt", "Te", "Se", "Pt", "Te", "Se", "Pt", "Te", "Se", "Pt", "Te", "Se", "Pt", "Te", "Te", "Pt", "Te", "Te", "Pt", "Te", "Te", "Pt", "Te", "Te", "Pt", "Te", "Te", "Pt", "Te", "Te", "Pt", "Te", "Te", "Pt", "Te"], "cell": [[10.310943, 0.0, 0.0], [5.155472, 8.929539, 0.0], [0.0, 0.0, 22.965809]], "positions": [[10.310944, 5.953026, 9.727501], [8.837952, 7.653891, 8.417557], [8.101456, 5.52781, 7.0], [3.68248, 4.677378, 9.727501], [12.520432, 6.378242, 8.417557], [11.783936, 4.252161, 7.0], [7.36496, 3.401729, 9.727501], [5.891968, 5.102594, 8.417557], [5.155472, 2.976513, 7.0], [11.047439, 2.126081, 9.727501], [9.574448, 3.826945, 8.417557], [8.837952, 1.700864, 7.0], [4.418976, 0.850433, 9.727501], [2.945984, 2.551297, 8.417557], [2.209488, 0.425216, 7.0], [13.256928, 8.504323, 9.727501], [6.628464, 1.275648, 8.417557], [11.04744, 8.079106, 7.0], [6.628464, 7.228675, 9.727501], [0.0, 0.0, 8.417557], [4.418976, 6.803458, 7.0], [10.620944, 6.123026, 15.965809], [12.093936, 7.823891, 14.561155], [9.884448, 8.249107, 13.156501], [9.884448, 2.296081, 15.965809], [11.35744, 3.996945, 14.561155], [9.147952, 4.422161, 13.156501], [6.938464, 4.847378, 15.965809], [8.411456, 6.548242, 14.561155], [6.201968, 6.973458, 13.156501], [6.201968, 1.020432, 15.965809], [7.67496, 2.721297, 14.561155], [5.465472, 3.146513, 13.156501], [3.255984, 3.571729, 15.965809], [4.728976, 5.272594, 14.561155], [12.830432, 5.69781, 13.156501], [7.67496, 8.674323, 15.965809], [3.99248, 1.445648, 14.561155], [1.782992, 1.870865, 13.156501], [14.303424, 7.398674, 15.965809], [0.31, 0.17, 14.561155], [8.411456, 0.595216, 13.156501]]}, "relaxed": {"symbols": ["Se", "Pt", "Te", "Se", "Pt", "Te", "Se", "Pt", "Te", "Se", "Pt", "Te", "Se", "Pt", "Te", "Se", "Pt", "Te", "Se", "Pt", "Te", "Te", "Pt", "Te", "Te", "Pt", "Te", "Te", "Pt", "Te", "Te", "Pt", "Te", "Te", "Pt", "Te", "Te", "Pt", "Te", "Te", "Pt", "Te"], "cell": [[10.310943, 0.0, 0.0], [5.155472, 8.929539, 0.0], [0.0, 0.0, 22.97619]], "positions": [[10.315478, 5.954219, 9.680558], [8.844502, 7.658256, 8.389368], [8.101866, 5.53378, 7.004537], [3.685509, 4.671435, 9.676667], [12.520999, 6.37208, 8.389287], [11.779775, 4.248716, 7.0], [7.369412, 3.401641, 9.680326], [5.894927, 5.099578, 8.392997], [5.15367, 2.974244, 7.013253], [11.030157, 2.134412, 9.665845], [9.570402, 3.830031, 8.389571], [8.834493, 1.705221, 7.008948], [4.416255, 0.859209, 9.677266], [2.944246, 2.552933, 8.393374], [2.210082, 0.425522, 7.009639], [13.250436, 8.485545, 9.665496], [6.627027, 1.275194, 8.395945], [11.056231, 8.078412, 7.005124], [6.642474, 7.235072, 9.65042], [-0.003168, 0.000598, 8.389271], [4.418995, 6.799412, 7.008314], [10.623863, 6.123328, 15.963046], [12.093847, 7.82814, 14.526937], [9.886512, 8.245793, 13.085669], [9.882944, 2.300543, 15.967755], [11.357787, 3.997458, 14.523544], [9.145514, 4.416921, 13.081501], [6.935325, 4.849523, 15.971871], [8.412939, 6.544799, 14.526754], [6.191238, 6.964644, 13.113357], [6.206021, 1.02219, 15.97619], [7.673425, 2.726514, 14.531273], [5.462552, 3.142958, 13.081595], [3.251988, 3.565376, 15.97148], [4.722085, 5.267244, 14.532056], [12.825816, 5.705351, 13.085561], [7.67812, 8.672656, 15.969285], [3.998002, 1.442126, 14.532055], [1.801115, 1.866656, 13.096813], [14.302182, 7.397933, 15.968151], [0.310756, 0.17243, 14.530642], [8.412522, 0.612685, 13.097065]]}}, "notes_on_the_results": {"warnings": ["Whatever its alignment is said to be, the junction has next to no gap, by HSE06's or r²SCAN's edges or at the k-points of the strained stack. Electrons can then cross between the sheets, which the stack's coarse k-mesh counts badly, so the dipole, the barriers and the type of alignment are unreliable."]}, "run_times": ["r²SCAN+rVV10 relaxation of a free sheet in VASP, on 8×8 k-points, 2 runs (3 atoms): 242 to 278 s each on 16 vCPUs (AMD EPYC).", "r²SCAN and HSE06 bands of a free sheet in VASP, on 12×12 k-points, 2 runs (3 atoms): 87 to 158 s each on 16 vCPUs (Intel Xeon).", "r²SCAN bands of a free sheet with spin–orbit coupling in VASP, on 24×24 k-points, 2 runs (3 atoms): 163 to 518 s each on 16 vCPUs (AMD EPYC, Intel Xeon).", "r²SCAN+rVV10 search for the stack's spacing in VASP, on 2×2 k-points (42 atoms): 397 s on 16 vCPUs (AMD EPYC).", "r²SCAN+rVV10 relaxation of the stack in VASP, on 2×2 k-points (42 atoms): 1,262 s on 16 vCPUs (Intel Xeon).", "r²SCAN+rVV10 energy and dipole of the stack in VASP, on 2×2 k-points (42 atoms): 458 s on 16 vCPUs (AMD EPYC).", "r²SCAN+rVV10 energy and dipole of the stack's lower sheet in VASP, on 2×2 k-points (21 atoms): 194 s on 16 vCPUs (Intel Xeon).", "r²SCAN+rVV10 energy and dipole of the stack's upper sheet in VASP, on 2×2 k-points (21 atoms): 275 s on 16 vCPUs (Intel Xeon)."]}